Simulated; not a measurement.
{"formula": "BaSrCl2F2", "space_group": "P4mm", "property": "relaxed structure and formation energy", "method": {"name": "r²SCAN", "program": "dft", "known_error": "On oxides and halides in our tests, it missed measured formation enthalpies by 0.07 eV per atom and volumes by 1% on average. Its competing phases and elements may have used any of our builds. Put on one zero, their energies agreed within 0.13 meV per atom in nine of ten, but about one magnetic run in fifty ended in another state."}, "notes": ["A learned potential took the relaxation's first steps, and DFT finished it. No distortion of lower symmetry was looked for, except any that an order of spins or orbitals brings, so the crystal may be unstable against one.", "The hull is built from a list of measured and predicted phases of these elements, in the same method. Most of those were relaxed by a learned potential and then loosely by DFT, which in a few left the potential's cell as it was.", "A label such as Cl1 counts that element's sites, in the structure's order.", "The formation energy is relative to bcc Ba, fcc Sr (ferromagnetic in r²SCAN, unlike the real metal; the moments lower that metal by about 8 meV per Sr atom), Cl₂ molecules and F₂ molecules.", "Our list of phases has no other structure of this formula, so none was compared.", "The gap of a halide in r²SCAN is typically 25 to 35% too narrow, by our tests."], "values": {"formation_energy_eV_per_atom": -3.608, "energy_above_hull_meV_per_atom": 14, "cohesive_energy_eV_per_atom": 4.97, "band_gap_eV": 5.99, "gap_is_direct": true, "least_direct_gap_eV": 5.99, "density_g_per_cm3": 4.27, "volume_Å3_per_atom": 21.62, "magnetic_order": "none", "dimensions_of_bonding": 3, "is_polar": true, "nearest_neighbours_Å": {"Sr–F": 2.52, "Ba–F": 2.63, "Sr–Cl": 3.12}, "neighbours": {"Ba": "4 F at 2.63 Å and 5 Cl (1 at 3.20 and 4 at 3.22 Å) [1 more Cl at 3.92 Å]", "Sr": "4 F at 2.52 Å and 5 Cl (1 at 3.12 and 4 at 3.19 Å)", "Cl1": "4 Sr at 3.19 Å and 1 Ba at 3.20 Å", "Cl2": "1 Sr at 3.12 Å and 4 Ba at 3.22 Å", "F": "2 Sr at 2.52 Å and 2 Ba at 2.63 Å"}, "lowest_mixture_of_other_formulas": [{"formula": "BaClF", "space_group": "P4/nmm", "share_of_atoms": 0.5, "formation_energy_eV_per_atom": -3.637, "structure_is_from": "the Materials Project"}, {"formula": "SrClF", "space_group": "P4/nmm", "share_of_atoms": 0.5, "formation_energy_eV_per_atom": -3.609, "structure_is_from": "the Materials Project"}], "energy_above_that_mixture_meV_per_atom": 14}, "structure": {"cell": {"a": 4.266, "c": 7.128}, "sites": [["Ba", "1a", 0, 0, 0], ["Sr", "1b", 0.5, 0.5, 0.4043], ["Cl", "1a", 0, 0, 0.5506], ["Cl", "1b", 0.5, 0.5, 0.8419], ["F", "2c", 0.5, 0, 0.2163]], "relaxed_in": "r²SCAN", "before_relaxation": {"source": "a calculated one from the Open Quantum Materials Database", "space_group": "P4mm", "cell": {"a": 4.216, "c": 7.103}, "sites": [["Ba", "1a", 0, 0, 0], ["Sr", "1b", 0.5, 0.5, 0.4141], ["Cl", "1a", 0, 0, 0.5575], ["Cl", "1b", 0.5, 0.5, 0.8429], ["F", "2c", 0.5, 0, 0.2219]]}}, "notes_on_the_results": {"notes": ["Through its 5 Cl and 4 F, Ba shares faces with 4 Ba, edges with 8 Sr, and corners with 4 Ba. Through its 5 Cl and 4 F, Sr shares faces with 4 Sr, edges with 8 Ba, and corners with 4 Sr.", "No moments survive from a start with parallel spins.", "The band gap is direct, at Γ."]}, "run_times": {"relaxation_and_ground_state": ["The learned potential PET-MAD, first guess at the structure, which DFT may not use (6 atoms): 8 s on 4 vCPUs (Intel Xeon).", "r²SCAN single point, 2 runs (6 atoms): 10 s (64 k-points, spin-polarised) and 11 s (294 k-points) on 4 vCPUs (Intel Xeon).", "r²SCAN relaxation (6 atoms, 64 k-points, 5 steps): 11 s on 4 vCPUs (Intel Xeon).", "r²SCAN single point with band energies, 2 runs (6 atoms, 64 k-points): 7 s (bands at 7 k-points) and 14 s (bands at 63 k-points) on 4 vCPUs (Intel Xeon).", "Together these used 4.1 vCPU-minutes."]}}